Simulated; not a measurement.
{"formula": "ZrAg2", "space_group": "I4/mmm", "property": "magnetic moments under pressure", "method": {"name": "r²SCAN, from cells of slightly less and more volume with the shape and atoms relaxed, at 0 K", "program": "dft", "known_error": "In our tests of r²SCAN on three strongly magnetic metals, the net moment's fall with pressure was within 12% of the measured one in two of them, but three times too small in YFe₂, and in 29 crystals whose d ln m/d ln V was 1 or more, another meta-GGA found no magnetic order in half, and typically differed by a factor of two in the rest."}, "notes": ["The remaining notes are on the crystal's structure and ground state.", "A real form can lie above another if it is made at high pressure or temperature. DFT can also misrank two forms, as r²SCAN puts rutile above anatase, and hcp Co above bcc.", "r²SCAN can give a metal moments that are too large, or that the real one lacks, and can choose the wrong order."], "caution": "Some of these results are doubtful; see the notes after them.", "structure": {"cell": {"a": 3.537, "c": 9.062}, "sites": [["Zr", "2a", 0, 0, 0], ["Ag", "4e", 0, 0, 0.3276]], "relaxed_in": "r²SCAN", "starting_structure": "a calculated one from the Materials Project"}, "values": {"log_moment_slope_with_log_volume": 1.03, "hydrostatic_bulk_modulus_GPa": 120}, "ground_state": {"method": "r²SCAN", "program": "dft", "energy_above_hull_meV_per_atom": 37, "magnetic_order": "antiferromagnetic"}, "notes_on_the_results": {"notes": ["With 2% less and more volume (steps of 0.02 in ln V), and the shape and atoms relaxed, in the same magnetic order, the pressure changes by +2.51 and −2.27 GPa, which is a bulk modulus of 120 GPa. Each 1% of volume changes a by 0.34% and c by 0.32%.", "The integral of the spin density's size, which is 0.23 μB per atom, changes by −2.00% when squeezed and by +2.14% when stretched, so d ln m/d ln V is 1.03.", "In this method a strain lowers the structure's energy, so it is mechanically unstable, and these results are for it with its symmetry kept.", "The remaining notes are on the crystal's structure and ground state.", "Another structure of this formula, one from Alexandria in space group P6/mmm, lies 17 meV per atom below the crystal."]}, "run_times": {"this_property": ["r²SCAN relaxation in a fixed cell, 7 runs (6 atoms, 768 k-points, spin-polarised): from 7 s to 12 s (both of those: 3 steps) on 16 vCPUs (AMD EPYC), summing to 59 s."]}}